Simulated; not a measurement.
{"formula": "Au4ZnAl2", "space_group": "Pbam", "property": "optical response and colour of a metal", "method": {"name": "r²SCAN", "program": "dft", "known_error": "In our tests on 21 metals, its reflectance near 633 nm missed the measured one by 4 percentage points in the median, but by 19 to 28 in copper, TiN and AuAl₂, and in an earlier test by 38 in VN."}, "notes": ["The spectrum is that of independent particles, without local fields or spin–orbit coupling. The free electrons' damping isn't calculated, but taken as 0.1 eV. The transitions between bands are smeared by 0.1 eV, and their lifetimes, which would smooth peaks and dips, are left out.", "A reflectance is a flat surface's at normal incidence, and the colour is that of its mirror reflection in daylight. They and ε are means over polarisations. The film is free-standing and has that mean ε, and the sunlight is AM1.5G. The sphere is far smaller than the wavelength, and a value for a range is a mean over photon energy. The dip is the lowest clear local minimum from 390 to 750 nm, and its place is only rough.", "r²SCAN puts the filled d bands of Au too high, so any transitions from them begin too low, in a true metal by some tenths of an eV.", "The lowest plasmon is taken as the first energy at which ε₁ rises through zero with an ε₂ under 2, or under 5 if that zero is sharp. The strongest peak of energy loss can lie far higher. Over 8 eV ε₁ often grazes zero, so the plasmon can be many eV wide, and another zero could have counted. Its energy hasn't been tested against measurement."], "caution": "The crystal's structure or ground state is in some doubt; see the notes after the results.", "values": {"unscreened_plasma_energy_of_free_electrons_eV": 6.27, "least_unscreened_plasma_energy_over_polarisations_eV": 6.05, "polarisation_of_plasmon_and_onset": "none, as they are those of the mean ε", "lowest_plasmon_eV": 11.83, "interband_onset_eV": null, "reflectance_percent": {"450 nm": 66, "550 nm": 62, "633 nm": 62, "650 nm": 63}, "permittivity_at_633_nm": {"ε1": -7.9, "ε2": 19}, "dip_in_reflectance": {"wavelength_nm": 580, "reflectance_percent": 61}, "interband_ε2": {"0.5 eV": 75, "0.75 eV": 45, "1 eV": 29, "1.25 eV": 26, "1.5 eV": 22, "2 eV": 19, "3 eV": 11, "5 eV": 4.3}, "plasmonic_quality_−ε1/ε2_at_633_nm": 0.4, "colour_CIELAB": {"L*": 83, "a*": 0, "b*": -3, "C*": 3}, "sunlight_absorbed_by_an_opaque_piece_percent": 30, "daylight_through_a_10_nm_film_percent": 21, "width_of_hyperbolic_range_eV": 0.0, "absorption_of_a_small_sphere_in_water_um2_per_um3": {"400 to 700 nm": 15, "700 to 1350 nm": 4.4}, "mean_interband_ε2_from_800_to_2500_nm": 36}, "structure": {"cell": {"a": 5.527, "b": 10.62, "c": 4.233}, "sites": [["Au", "4g", 0.1445, 0.2318, 0], ["Au", "4h", 0.1992, 0.9012, 0.5], ["Zn", "2a", 0, 0, 0], ["Al", "4h", 0.151, 0.6321, 0.5]], "relaxed_in": "r²SCAN", "starting_structure": "a calculated one from the Alexandria database"}, "ground_state": {"method": "r²SCAN", "program": "dft", "energy_above_hull_meV_per_atom": 49, "magnetic_order": "none"}, "notes_on_the_results": {"notes": ["The free electrons' plasma energy is 6.27 eV (6.0 along a, 6.1 along b and 6.7 along c). With the transitions between bands, the lowest plasmon lies at 11.83 eV, where the mean ε₁ rises through zero and ε₂, with the free electrons' part, is 1.9.", "The mean ε₂ of the transitions between bands is already over 1 at 0.3 eV, the lowest energy that is looked at, so no onset is given. A clear window, in which it stays under 1 just above the plasmon, is looked for only where the plasmon lies under 5 eV.", "At 633 nm, depending on the polarisation, it reflects 58% along a, 63% along b and 66% along c, a contrast of 8 points.", "The absorption of a small sphere of it in water has no strong, clear peak between 0.5 and 5 eV, but rises to 116 μm² per μm³ by 5 eV. The sphere's plasmon needs ε₁ near −3.5 and a small ε₂.", "From 7.70 eV to 7.88 eV, ε₁ is negative for one polarisation and positive for another. But to count as hyperbolic it has to be larger in size than ε₂ in both, and no such range is 0.05 eV wide. Within that stretch it comes nearest at 7.80 eV, where ε is −0.27 + 3.2i along a, −0.04 + 3.2i along b and 0.05 + 3.4i along c.", "The remaining notes are on the crystal's structure and ground state.", "The crystal's relaxation moved far from the starting structure."]}, "run_times": {"this_property": ["r²SCAN single point with independent-particle optics (14 atoms, 240 k-points, 120-point k-mesh for the optics, 170 bands, k·p interpolation between the k-points): 4.0 min on 4 vCPUs (Intel Xeon)."]}}